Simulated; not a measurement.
{"series": "on bare α-Al₂O₃(0001): SiH₃L dissociates at its bond to L", "what_changes": "the ligand L", "about": "These values are gathered from the members' own records, and the series may have further members that aren't given here. A pair of members is compared in the methods that have both. The methods disagree on it if two put it in opposite orders, each by more than any stated margin, and it's otherwise too close to tell if one is within that margin. Signs are counted likewise. A percentage is null where the mean size is within the margin. Agreement between methods doesn't show that they're right.", "quantities": [{"quantity": "the barrier from the lowest earlier minimum on the surface to the saddle, in eV", "methods_and_checks": ["Plane-wave PAW DFT on slabs in VASP 6.6.1, with no zero-point terms. A learned potential proposed the structures, r²SCAN+rVV10 converged them, and any other method is a single point on those. This sort of step missed our check against measurements. Against 2 measured activation energies of water's and methanol's sticking on Si(001), with zero-point terms added, r²SCAN+rVV10 was off by 0.45 eV on average (123% of their mean size), and too low in each. On the same structures the error was 0.27 eV (74%) in HSE06-D3(BJ), 0.33 eV (92%) in rev-vdW-DF2, 0.15 eV (40%) in RPBE. An apparent activation energy of sticking is only a rough measure of the saddle's energy from the gas. No precursor was checked. These checks, and any counts of repeated searches, are from calculations in our DFT code, another code. On our DFT code's structures for 81 cases, VASP's barriers and energies differed from that code's by a mean 0.016 eV in r²SCAN+rVV10 (1.4% of their mean size), by 0.009 eV or less in HSE06-D3(BJ) and RPBE (under 1%), and by 0.031 eV in rev-vdW-DF2 (3%). In the 38 quickest of 64 cases that were repeated whole, r²SCAN+rVV10's values differed by a median 0.013 eV (1%). But three of those searches ended with another path or site, and had values up to fourfold, or 1.5 eV, apart. RPBE has no dispersion term, so can put a state that dispersion binds, as it does a large adsorbed molecule, far too high. The methods' agreement is therefore also counted without it."], "members": [{"member": "NSi₂H₆", "note": "Only a part of the step has a saddle."}, {"member": "NiPr₂", "note": "Its own record lists a doubt. A deeper minimum, in which a bond had already parted, isn't counted.", "r²SCAN+rVV10": 1.03, "HSE06-D3(BJ)": 0.97, "rev-vdW-DF2": 0.97, "RPBE": 1.02}, {"member": "SiH₃", "note": "Its own record lists a doubt.", "r²SCAN+rVV10": 0.84, "HSE06-D3(BJ)": 0.83, "rev-vdW-DF2": 0.8, "RPBE": 0.88}], "agreement": {"margin": 0.03, "all methods but RPBE": {"on_each_member's_sign": {"agree": 2, "disagree": 0}, "on_each_pair's_order": {"agree": 1, "disagree": 0}}, "all methods": {"on_each_member's_sign": {"agree": 2, "disagree": 0}, "on_each_pair's_order": {"agree": 1, "disagree": 0}}, "HSE06-D3(BJ) against r²SCAN+rVV10": {"on_each_member's_sign": {"agree": 2, "disagree": 0}, "on_each_pair's_order": {"agree": 1, "disagree": 0}, "mean_difference": -0.035, "mean_absolute_difference_as_percent_of_the_mean_size": 3.7, "mean_absolute_difference_in_changes_between_members_as_percent_of_their_mean_size": 26.3}, "rev-vdW-DF2 against r²SCAN+rVV10": {"on_each_member's_sign": {"agree": 2, "disagree": 0}, "on_each_pair's_order": {"agree": 1, "disagree": 0}, "mean_difference": -0.05, "mean_absolute_difference_as_percent_of_the_mean_size": 5.3, "mean_absolute_difference_in_changes_between_members_as_percent_of_their_mean_size": 10.5}, "RPBE against r²SCAN+rVV10": {"on_each_member's_sign": {"agree": 2, "disagree": 0}, "on_each_pair's_order": {"agree": 1, "disagree": 0}, "mean_difference": 0.015, "mean_absolute_difference_as_percent_of_the_mean_size": 2.7, "mean_absolute_difference_in_changes_between_members_as_percent_of_their_mean_size": 26.3}}}, {"quantity": "the largest rise on the whole way from the reactants to the products, any desorption included, in eV", "methods_and_checks": ["Plane-wave PAW DFT on slabs in VASP 6.6.1, with no zero-point terms. A learned potential proposed the structures, r²SCAN+rVV10 converged them, and any other method is a single point on those. This sort of step missed our check against measurements. Against 2 measured activation energies of water's and methanol's sticking on Si(001), with zero-point terms added, r²SCAN+rVV10 was off by 0.45 eV on average (123% of their mean size), and too low in each. On the same structures the error was 0.27 eV (74%) in HSE06-D3(BJ), 0.33 eV (92%) in rev-vdW-DF2, 0.15 eV (40%) in RPBE. An apparent activation energy of sticking is only a rough measure of the saddle's energy from the gas. No precursor was checked. These checks, and any counts of repeated searches, are from calculations in our DFT code, another code. On our DFT code's structures for 81 cases, VASP's barriers and energies differed from that code's by a mean 0.016 eV in r²SCAN+rVV10 (1.4% of their mean size), by 0.009 eV or less in HSE06-D3(BJ) and RPBE (under 1%), and by 0.031 eV in rev-vdW-DF2 (3%). In the 38 quickest of 64 cases that were repeated whole, r²SCAN+rVV10's values differed by a median 0.013 eV (1%). But three of those searches ended with another path or site, and had values up to fourfold, or 1.5 eV, apart. RPBE has no dispersion term, so can put a state that dispersion binds, as it does a large adsorbed molecule, far too high. The methods' agreement is therefore also counted without it."], "members": [{"member": "NSi₂H₆", "note": "Its own record lists a doubt. One of its bonds parts where no saddle was located, so its value may be too low.", "r²SCAN+rVV10": 0.44, "HSE06-D3(BJ)": 0.47, "rev-vdW-DF2": 0.41, "RPBE": 0.48}, {"member": "NiPr₂", "note": "Its own record lists a doubt. A deeper minimum, in which a bond had already parted, isn't counted.", "r²SCAN+rVV10": 1.03, "HSE06-D3(BJ)": 0.97, "rev-vdW-DF2": 0.97, "RPBE": 1.02}, {"member": "SiH₃", "note": "Its own record lists a doubt.", "r²SCAN+rVV10": 0.84, "HSE06-D3(BJ)": 0.83, "rev-vdW-DF2": 0.8, "RPBE": 0.92}], "agreement": {"margin": 0.03, "all methods but RPBE": {"on_each_member's_sign": {"agree": 3, "disagree": 0}, "on_each_pair's_order": {"agree": 3, "disagree": 0}}, "all methods": {"on_each_member's_sign": {"agree": 3, "disagree": 0}, "on_each_pair's_order": {"agree": 3, "disagree": 0}}, "HSE06-D3(BJ) against r²SCAN+rVV10": {"on_each_member's_sign": {"agree": 3, "disagree": 0}, "on_each_pair's_order": {"agree": 3, "disagree": 0}, "mean_difference": -0.0133, "mean_absolute_difference_as_percent_of_the_mean_size": 4.3, "mean_absolute_difference_in_changes_between_members_as_percent_of_their_mean_size": 15.3}, "rev-vdW-DF2 against r²SCAN+rVV10": {"on_each_member's_sign": {"agree": 3, "disagree": 0}, "on_each_pair's_order": {"agree": 3, "disagree": 0}, "mean_difference": -0.0433, "mean_absolute_difference_as_percent_of_the_mean_size": 5.6, "mean_absolute_difference_in_changes_between_members_as_percent_of_their_mean_size": 5.1}, "RPBE against r²SCAN+rVV10": {"on_each_member's_sign": {"agree": 3, "disagree": 0}, "on_each_pair's_order": {"agree": 3, "disagree": 0}, "mean_difference": 0.0367, "mean_absolute_difference_as_percent_of_the_mean_size": 5.6, "mean_absolute_difference_in_changes_between_members_as_percent_of_their_mean_size": 15.3}}}, {"quantity": "the saddle's energy from the gas, in eV", "methods_and_checks": ["Plane-wave PAW DFT on slabs in VASP 6.6.1, with no zero-point terms. A learned potential proposed the structures, r²SCAN+rVV10 converged them, and any other method is a single point on those. This sort of step missed our check against measurements. Against 2 measured activation energies of water's and methanol's sticking on Si(001), with zero-point terms added, r²SCAN+rVV10 was off by 0.45 eV on average (123% of their mean size), and too low in each. On the same structures the error was 0.27 eV (74%) in HSE06-D3(BJ), 0.33 eV (92%) in rev-vdW-DF2, 0.15 eV (40%) in RPBE. An apparent activation energy of sticking is only a rough measure of the saddle's energy from the gas. No precursor was checked. These checks, and any counts of repeated searches, are from calculations in our DFT code, another code. On our DFT code's structures for 81 cases, VASP's barriers and energies differed from that code's by a mean 0.016 eV in r²SCAN+rVV10 (1.4% of their mean size), by 0.009 eV or less in HSE06-D3(BJ) and RPBE (under 1%), and by 0.031 eV in rev-vdW-DF2 (3%). In the 38 quickest of 64 cases that were repeated whole, r²SCAN+rVV10's values differed by a median 0.013 eV (1%). But three of those searches ended with another path or site, and had values up to fourfold, or 1.5 eV, apart. RPBE has no dispersion term, so can put a state that dispersion binds, as it does a large adsorbed molecule, far too high. The methods' agreement is therefore also counted without it."], "members": [{"member": "NSi₂H₆", "note": "Only a part of the step has a saddle."}, {"member": "NiPr₂", "note": "Its own record lists a doubt. A deeper minimum, in which a bond had already parted, isn't counted.", "r²SCAN+rVV10": -0.94, "HSE06-D3(BJ)": -1.17, "rev-vdW-DF2": -0.82, "RPBE": 0.81}, {"member": "SiH₃", "note": "Its own record lists a doubt.", "r²SCAN+rVV10": 0.01, "HSE06-D3(BJ)": -0.14, "rev-vdW-DF2": 0.03, "RPBE": 0.92}], "agreement": {"margin": 0.03, "all methods but RPBE": {"on_each_member's_sign": {"agree": 1, "disagree": 0, "too_close_to_tell": 1}, "on_each_pair's_order": {"agree": 1, "disagree": 0}}, "all methods": {"on_each_member's_sign": {"agree": 0, "disagree": 2}, "on_each_pair's_order": {"agree": 1, "disagree": 0}}, "HSE06-D3(BJ) against r²SCAN+rVV10": {"on_each_member's_sign": {"agree": 1, "disagree": 0, "too_close_to_tell": 1}, "on_each_pair's_order": {"agree": 1, "disagree": 0}, "mean_difference": -0.19, "mean_absolute_difference_as_percent_of_the_mean_size": 40.0, "mean_absolute_difference_in_changes_between_members_as_percent_of_their_mean_size": 8.4}, "rev-vdW-DF2 against r²SCAN+rVV10": {"on_each_member's_sign": {"agree": 1, "disagree": 0, "too_close_to_tell": 1}, "on_each_pair's_order": {"agree": 1, "disagree": 0}, "mean_difference": 0.07, "mean_absolute_difference_as_percent_of_the_mean_size": 14.7, "mean_absolute_difference_in_changes_between_members_as_percent_of_their_mean_size": 10.5}, "RPBE against r²SCAN+rVV10": {"on_each_member's_sign": {"agree": 0, "disagree": 1, "too_close_to_tell": 1}, "on_each_pair's_order": {"agree": 1, "disagree": 0}, "mean_difference": 1.33, "mean_absolute_difference_as_percent_of_the_mean_size": 280.0, "mean_absolute_difference_in_changes_between_members_as_percent_of_their_mean_size": 88.4}}}, {"quantity": "the adsorption energy, in eV", "methods_and_checks": ["Plane-wave PAW DFT on slabs in VASP 6.6.1, with no zero-point terms. A learned potential proposed the structures, r²SCAN+rVV10 converged them, and any other method is a single point on those. This sort of step missed our check against measurements. Against 2 measured activation energies of water's and methanol's sticking on Si(001), with zero-point terms added, r²SCAN+rVV10 was off by 0.45 eV on average (123% of their mean size), and too low in each. On the same structures the error was 0.27 eV (74%) in HSE06-D3(BJ), 0.33 eV (92%) in rev-vdW-DF2, 0.15 eV (40%) in RPBE. An apparent activation energy of sticking is only a rough measure of the saddle's energy from the gas. No precursor was checked. These checks, and any counts of repeated searches, are from calculations in our DFT code, another code. On our DFT code's structures for 81 cases, VASP's barriers and energies differed from that code's by a mean 0.016 eV in r²SCAN+rVV10 (1.4% of their mean size), by 0.009 eV or less in HSE06-D3(BJ) and RPBE (under 1%), and by 0.031 eV in rev-vdW-DF2 (3%). In the 38 quickest of 64 cases that were repeated whole, r²SCAN+rVV10's values differed by a median 0.013 eV (1%). But three of those searches ended with another path or site, and had values up to fourfold, or 1.5 eV, apart. RPBE has no dispersion term, so can put a state that dispersion binds, as it does a large adsorbed molecule, far too high. The methods' agreement is therefore also counted without it."], "members": [{"member": "NSi₂H₆", "note": "Its own record lists a doubt. Its adsorbed state lies past the path's highest saddle, and isn't the one in which the gas first binds.", "r²SCAN+rVV10": -2.07, "HSE06-D3(BJ)": -2.32, "rev-vdW-DF2": -1.95, "RPBE": -0.65}, {"member": "NiPr₂", "note": "Its own record lists a doubt. A deeper minimum, in which a bond had already parted, isn't counted.", "r²SCAN+rVV10": -1.96, "HSE06-D3(BJ)": -2.14, "rev-vdW-DF2": -1.8, "RPBE": -0.21}, {"member": "SiH₃", "note": "Its own record lists a doubt.", "r²SCAN+rVV10": -0.83, "HSE06-D3(BJ)": -0.98, "rev-vdW-DF2": -0.77, "RPBE": 0.04}], "agreement": {"margin": 0.03, "all methods but RPBE": {"on_each_member's_sign": {"agree": 3, "disagree": 0}, "on_each_pair's_order": {"agree": 3, "disagree": 0}}, "all methods": {"on_each_member's_sign": {"agree": 2, "disagree": 1}, "on_each_pair's_order": {"agree": 3, "disagree": 0}}, "HSE06-D3(BJ) against r²SCAN+rVV10": {"on_each_member's_sign": {"agree": 3, "disagree": 0}, "on_each_pair's_order": {"agree": 3, "disagree": 0}, "mean_difference": -0.193, "mean_absolute_difference_as_percent_of_the_mean_size": 11.9, "mean_absolute_difference_in_changes_between_members_as_percent_of_their_mean_size": 8.1}, "rev-vdW-DF2 against r²SCAN+rVV10": {"on_each_member's_sign": {"agree": 3, "disagree": 0}, "on_each_pair's_order": {"agree": 3, "disagree": 0}, "mean_difference": 0.113, "mean_absolute_difference_as_percent_of_the_mean_size": 7.0, "mean_absolute_difference_in_changes_between_members_as_percent_of_their_mean_size": 8.1}, "RPBE against r²SCAN+rVV10": {"on_each_member's_sign": {"agree": 2, "disagree": 1}, "on_each_pair's_order": {"agree": 3, "disagree": 0}, "mean_difference": 1.35, "mean_absolute_difference_as_percent_of_the_mean_size": 83.1, "mean_absolute_difference_in_changes_between_members_as_percent_of_their_mean_size": 71.0}}}, {"quantity": "the reaction energy, in eV", "methods_and_checks": ["Plane-wave PAW DFT on slabs in VASP 6.6.1, with no zero-point terms. A learned potential proposed the structures, r²SCAN+rVV10 converged them, and any other method is a single point on those. This sort of step missed our check against measurements. Against 2 measured activation energies of water's and methanol's sticking on Si(001), with zero-point terms added, r²SCAN+rVV10 was off by 0.45 eV on average (123% of their mean size), and too low in each. On the same structures the error was 0.27 eV (74%) in HSE06-D3(BJ), 0.33 eV (92%) in rev-vdW-DF2, 0.15 eV (40%) in RPBE. An apparent activation energy of sticking is only a rough measure of the saddle's energy from the gas. No precursor was checked. These checks, and any counts of repeated searches, are from calculations in our DFT code, another code. On our DFT code's structures for 81 cases, VASP's barriers and energies differed from that code's by a mean 0.016 eV in r²SCAN+rVV10 (1.4% of their mean size), by 0.009 eV or less in HSE06-D3(BJ) and RPBE (under 1%), and by 0.031 eV in rev-vdW-DF2 (3%). In the 38 quickest of 64 cases that were repeated whole, r²SCAN+rVV10's values differed by a median 0.013 eV (1%). But three of those searches ended with another path or site, and had values up to fourfold, or 1.5 eV, apart. RPBE has no dispersion term, so can put a state that dispersion binds, as it does a large adsorbed molecule, far too high. The methods' agreement is therefore also counted without it."], "members": [{"member": "NSi₂H₆", "note": "Its own record lists a doubt.", "r²SCAN+rVV10": -2.39, "HSE06-D3(BJ)": -2.52, "rev-vdW-DF2": -2.33, "RPBE": -0.83}, {"member": "NiPr₂", "note": "Its own record lists a doubt. A deeper minimum, in which a bond had already parted, isn't counted.", "r²SCAN+rVV10": -1.66, "HSE06-D3(BJ)": -1.9, "rev-vdW-DF2": -1.51, "RPBE": -0.07}, {"member": "SiH₃", "note": "Its own record lists a doubt.", "r²SCAN+rVV10": -1.15, "HSE06-D3(BJ)": -1.37, "rev-vdW-DF2": -1.07, "RPBE": -0.23}], "agreement": {"margin": 0.03, "all methods but RPBE": {"on_each_member's_sign": {"agree": 3, "disagree": 0}, "on_each_pair's_order": {"agree": 3, "disagree": 0}}, "all methods": {"on_each_member's_sign": {"agree": 3, "disagree": 0}, "on_each_pair's_order": {"agree": 2, "disagree": 1}}, "HSE06-D3(BJ) against r²SCAN+rVV10": {"on_each_member's_sign": {"agree": 3, "disagree": 0}, "on_each_pair's_order": {"agree": 3, "disagree": 0}, "mean_difference": -0.197, "mean_absolute_difference_as_percent_of_the_mean_size": 11.3, "mean_absolute_difference_in_changes_between_members_as_percent_of_their_mean_size": 8.9}, "rev-vdW-DF2 against r²SCAN+rVV10": {"on_each_member's_sign": {"agree": 3, "disagree": 0}, "on_each_pair's_order": {"agree": 3, "disagree": 0}, "mean_difference": 0.0967, "mean_absolute_difference_as_percent_of_the_mean_size": 5.6, "mean_absolute_difference_in_changes_between_members_as_percent_of_their_mean_size": 7.3}, "RPBE against r²SCAN+rVV10": {"on_each_member's_sign": {"agree": 3, "disagree": 0}, "on_each_pair's_order": {"agree": 2, "disagree": 1}, "mean_difference": 1.36, "mean_absolute_difference_as_percent_of_the_mean_size": 78.3, "mean_absolute_difference_in_changes_between_members_as_percent_of_their_mean_size": 54.0}}}]}